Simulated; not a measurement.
{"formula": "C12H22CdN4O14", "space_group": "P-1", "property": "Bader charges", "method": {"name": "r²SCAN+rVV10, with Bader's analysis of the density", "program": "our DFT code", "known_error": "In our tests on over 100 crystals, our DFT code's and VASP's mean charges of an element differed by 0.01 e in the median, and by about 0.3 e at most, in perchlorates, where our DFT code's match a calculation with all the electrons."}, "notes": ["Sites are numbered by element in the order of the structure's list, and are given only where an element's atoms differ by 0.05 e or more.", "A Bader charge is not an oxidation state: in a salt it's usually smaller, and in an alloy it also counts how the atoms share the space.", "Our own script averages the atoms' charges, and gives any maximum of the density on a bond between two like atoms of a non-metal or metalloid to those atoms.", "The remaining notes are on the crystal's structure and ground state.", "In a crystal of molecules, the gap in r²SCAN+rVV10 was typically 35 to 45% narrower than by G₀W₀ in our tests."], "values": {"mean_charges_e": {"N": -1.32, "H": 0.47, "Cd": 1.38, "C": 0.91, "O": -1.25}, "charges_of_unlike_sites_e": {"N1": -1.29, "N2": -1.35, "H1": 0.08, "H2": 0.06, "H3": 0.66, "H4": 0.63, "H5": 0.63, "H6": 0.57, "H7": 0.07, "H8": 0.63, "H9": 0.64, "H10": 0.61, "H11": 0.65, "C1": 1.74, "C2": 0.48, "C3": 1.11, "C4": 0.0, "C5": 0.42, "C6": 1.71}, "mean_basin_volumes_Å3": {"N": 13.5, "H": 3.0, "Cd": 15.5, "C": 7.0, "O": 17.4}}, "structure": {"cell": {"a": 6.771, "b": 8.709, "c": 9.583, "alpha": 63.85, "beta": 78.47, "gamma": 67.43}, "sites": [["N", "2i", 0.1414, 0.0774, 0.7477], ["N", "2i", 0.2443, 0.1762, 0.5009], ["H", "2i", 0.054, 0.432, 0.7006], ["H", "2i", 0.1971, 0.4828, 0.5174], ["H", "2i", 0.2376, 0.7127, 0.5909], ["H", "2i", 0.1885, 0.2954, 0.0339], ["H", "2i", 0.2454, 0.4579, 0.9039], ["H", "2i", 0.285, 0.2645, 0.3928], ["H", "2i", 0.3363, 0.3477, 0.6907], ["H", "2i", 0.3509, 0.8809, 0.18], ["H", "2i", 0.3322, 0.4123, 0.1394], ["H", "2i", 0.3274, 0.5542, 0.2003], ["H", "2i", 0.4651, 0.7831, 0.0637], ["Cd", "1a", 0, 0, 0], ["C", "2i", 0.1194, 0.7819, 0.7986], ["C", "2i", 0.1702, 0.9478, 0.695], ["C", "2i", 0.189, 0.2135, 0.6285], ["C", "2i", 0.1926, 0.3789, 0.634], ["C", "2i", 0.2357, 1.0076, 0.5392], ["C", "2i", 0.2911, 0.9261, 0.4254], ["O", "2i", 0.0469, 0.765, 0.9346], ["O", "2i", 0.1472, 0.664, 0.747], ["O", "2i", 0.2903, 0.7602, 0.4746], ["O", "2i", 0.328, 0.8247, 0.1182], ["O", "2i", 0.305, 0.3457, -0.0051], ["O", "2i", 0.3385, 0.0102, 0.2891], ["O", "2i", 0.3562, 0.426, 0.2304]], "relaxed_in": "r²SCAN+rVV10", "starting_structure": "a measured one from the Crystallography Open Database"}, "ground_state": {"method": "r²SCAN+rVV10", "program": "our DFT code", "energy_above_hull_meV_per_atom": 100, "magnetic_order": "none"}, "notes_on_the_results": {"notes": ["The remaining notes are on the crystal's structure and ground state.", "Its volume ends 8% smaller than in the measured structure from which it began. The calculation leaves out thermal and zero-point expansion."]}, "run_times": {"this_property": ["Our DFT code, r²SCAN+rVV10 single point with Bader charges (53 atoms, 100 k-points): 38 s on 16 vCPUs (AMD EPYC)."]}}